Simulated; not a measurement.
{"formula": "SrMg", "space_group": "C2/m", "property": "orbital make-up of the electronic states", "method": {"name": "r²SCAN, with Löwdin's projections of the states", "program": "our DFT code", "known_error": "In our tests on 61 crystals, our DFT code and VASP agreed within 0.05 eV on a centre and 1 point on a share nine times in ten, but another choice of orbitals often changes a share by 10 to 60% of itself, and typically moves a centre by 0.1 eV, or by 0.3 for an early metal's d and 0.7 for a metal's p."}, "notes": ["Our DFT code projects the states on free atoms' orbitals, made orthogonal by Löwdin's method, and our own script averages over energy, so counts and shares are approximate.", "Densities of states are of both spins, and are converged to about 5%, except beside narrow peaks and in dips. Those at the Fermi level are averaged over about 0.1 eV, so beside a steep edge they take in its tail.", "The rest of the states lies in shells that aren't named, such as most elements' outer s, or in no orbital, as between the atoms. Most metals' empty p shells aren't projected on, so their neighbours' counts and shares take in part of that weight.", "The empty d shell of Sr is projected on for the shares, and not for the counts.", "The d shell of Sr is wide enough to take in part of the neighbours' states, so its weight at the Fermi level can be too high."], "values": {"states_at_the_fermi_level_per_eV_per_atom": 0.71, "mean_states_per_eV_per_atom_in_ranges_from_the_fermi_level": {"−1.5 to 0 eV": 0.62, "−0.3 to 0 eV": 0.71, "0 to 0.3 eV": 0.77, "0 to 1.5 eV": 0.86}, "shares_at_the_fermi_level_percent": {"Sr 4d": 63, "the rest": 37}, "states_at_the_fermi_level_per_eV_per_atom_of_its_element": {"Sr 4d": 0.89}}, "structure": {"cell": {"a": 13.232, "b": 3.976, "c": 6.094, "beta": 112.66}, "sites": [["Sr", "4i", 0.1017, 0, 0.3341], ["Mg", "4i", 0.3447, 0, 0.1207]], "relaxed_in": "r²SCAN", "starting_structure": "a calculated one from the Materials Project"}, "ground_state": {"method": "r²SCAN", "program": "our DFT code", "energy_above_hull_meV_per_atom": 65, "magnetic_order": "none"}, "notes_on_the_results": {"notes": ["This analysis names no shell of its elements.", "Within 1.5 eV of the Fermi level the density of states, per eV and atom and averaged over about 0.1 eV, is highest (1.14) at +1.05 eV. It stays above half of that from −1.03 to +1.48 eV. Within 1.5 eV of the Fermi level it is lowest (0.39) at −1.45 eV.", "The remaining notes are on the crystal's structure and ground state.", "Another structure of this formula, in space group Pm-3m, lies 28 meV per atom below the crystal."]}, "run_times": {"this_property": ["Our DFT code, r²SCAN single point with density of states (4 atoms, 567 k-points, 3,468-point k-mesh for the density of states): 37 s on 16 vCPUs (Intel Xeon)."]}}